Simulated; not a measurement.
{"formula": "Zr4As3P", "space_group": "R-3m", "property": "electric field gradients and quadrupole couplings", "method": {"name": "r²SCAN", "program": "dft", "known_error": "In our tests on 74 crystals, 83 quadrupole couplings of various elements lay typically 10% from the measured ones, and within 25% four times in five, though small ones can be far off."}, "notes": ["The gradients are for atoms at rest. Vzz is the tensor's principal value of largest size. A coupling is the size of eQVzz/h, for the isotope's tabulated quadrupole moment Q (Stone, IAEA, INDC(NDS)-0833, 2021). A site's number counts its element's sites in the structure's order."], "caution": "Some of these results are doubtful; see the notes after them.", "values": {"sites": {"Zr1": {"Vzz_1e21_V_per_m2": -0.02}, "Zr2": {"Vzz_1e21_V_per_m2": -0.22, "asymmetry": 0.0, "isotope": "91Zr", "quadrupole_coupling_size_MHz": 0.929, "highest_NQR_line_MHz": 0.279}, "As1": {"Vzz_1e21_V_per_m2": 0.39, "asymmetry": 0.0, "Vzz_axis": "along c", "isotope": "75As", "quadrupole_coupling_size_MHz": 2.92, "highest_NQR_line_MHz": 1.46}, "As2": {"Vzz_1e21_V_per_m2": -0.39, "asymmetry": 0.0, "Vzz_axis": "along c", "isotope": "75As", "quadrupole_coupling_size_MHz": 2.96, "highest_NQR_line_MHz": 1.48}, "P": {"Vzz_1e21_V_per_m2": 0.15, "asymmetry": 0.0}}}, "structure": {"cell": {"a": 3.822, "c": 37.719}, "sites": [["Zr", "6c", 0, 0, 0.1294], ["Zr", "6c", 0, 0, 0.3743], ["As", "3a", 0, 0, 0], ["As", "6c", 0, 0, 0.2488], ["P", "3b", 0, 0, 0.5]], "relaxed_in": "r²SCAN", "starting_structure": "a calculated one from the Alexandria database"}, "ground_state": {"method": "r²SCAN", "program": "dft", "energy_above_hull_meV_per_atom": 75, "magnetic_order": "none"}, "notes_on_the_results": {"notes": ["By Löwdin's projections, As1's p orbital along the axis of Vzz holds 1.30 electrons, and the two across it 1.30 each on average; As2's p orbital along the axis of Vzz holds 1.32 electrons, and the two across it 1.32 each on average. These counts move charge from anions to cations, so they compare only between sites with like neighbours, and to about 0.03 electron. In our tests an imbalance of under 0.2 electron followed the gradient poorly.", "At Zr1, Zr2 and P, a coarser mesh of k-points may change the gradient by up to a quarter, or by 0.04 × 10²¹ V/m² where it is small.", "At Zr1 the asymmetry comes out as 0.00, and 91Zr's coupling and highest NQR line as 0.083 and 0.025 MHz. Only Vzz is given as a value, and it shows only that the gradient is near zero, since in a metal so small a one may be mostly the k-mesh's noise.", "The remaining notes are on the crystal's structure and ground state.", "Another structure of this formula, one from OQMD in space group P-3m1, lies 74 meV per atom below the crystal."]}, "run_times": {"this_property": ["r²SCAN single point with electric field gradients, 2 runs (8 atoms): 11 s (1,352 k-points) and 15 s (2,646 k-points) on 16 vCPUs (Intel Xeon).", "r²SCAN single point (8 atoms, 675 k-points): 25 s on 4 vCPUs (AMD EPYC).", "Together these used 8.6 vCPU-minutes."]}}